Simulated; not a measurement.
{"formula": "Sr3IO6", "space_group": "R-3", "property": "orbital make-up of the electronic states", "method": {"name": "r²SCAN, with Löwdin's projections of the states", "program": "our DFT code", "known_error": "In our tests on 61 crystals, our DFT code and VASP agreed within 0.05 eV on a centre and 1 point on a share nine times in ten, but another choice of orbitals often changes a share by 10 to 60% of itself, and typically moves a centre by 0.1 eV, or by 0.3 for an early metal's d and 0.7 for a metal's p."}, "notes": ["Our DFT code projects the states on free atoms' orbitals, made orthogonal by Löwdin's method, and our own script averages over energy, so counts and shares are approximate.", "A shell's centre is the mean energy of the middle 80% of its filled states, over all its element's atoms, and its marks are the means around their 10% and 90% points. Its count includes its share of the bonds, so a formally empty shell has one too.", "What a shell has below the lowest energy that is counted, as in the 2s bands of N, O and F, is left out, so its count can be short.", "Energies are from the valence-band top, and states are counted down to −12 eV. A shell may have gaps between its marks, so its centre is a mean and needn't be a level. Weight in a distant band can pull a mark far out, and the centre too.", "The shares of the highest filled and the lowest empty state are means over any states that are degenerate with them. Those within 0.3 eV can differ, since a flatter band nearby can outweigh that state.", "The empty d shell of Sr is projected on for the shares, and not for the counts.", "The d shell of Sr is wide enough to take in part of the neighbours' states, so its weight in the filled states can be too high.", "These states are calculated without spin–orbit coupling, which would split I 5p.", "The remaining notes are on the crystal's structure and ground state.", "The gap in r²SCAN is typically 20 to 30% too narrow, by our tests."], "caution": "Some of these results are doubtful; see the notes after them.", "structure": {"cell": {"a": 9.966, "c": 11.683}, "sites": [["Sr", "18f", 0.0397, 0.2737, 0.2093], ["I", "3a", 0, 0, 0], ["I", "3b", 0, 0, 0.5], ["O", "18f", 0.0244, 0.1645, 0.9046], ["O", "18f", 0.0275, 0.195, 0.4059]], "relaxed_in": "r²SCAN", "starting_structure": "a calculated one from the Alexandria database"}, "values": {"filled_shells": {"I 5p": {"electrons_per_atom": 1.8, "centre_eV": -6.82, "lower_mark_eV": -7.9, "upper_mark_eV": -6.0}, "O 2p": {"electrons_per_atom": 5.1, "centre_eV": -3.36, "lower_mark_eV": -6.1, "upper_mark_eV": -2.0}}, "shares_within_0.3_eV_of_the_valence_band_top_percent": {"O 2p": 69, "Sr 4d": 9, "the rest": 22}, "shares_within_0.3_eV_of_the_conduction_band_bottom_percent": {"O 2p": 47, "Sr 4d": 11, "the rest": 42}, "shares_of_the_highest_filled_state_percent": {"O 2p": 71, "Sr 4d": 8, "the rest": 21}, "shares_of_the_lowest_empty_state_percent": {"O 2p": 43, "Sr 4d": 12, "the rest": 46}}, "ground_state": {"method": "r²SCAN", "program": "our DFT code", "energy_above_hull_meV_per_atom": 96, "magnetic_order": "none"}, "notes_on_the_results": {"notes": ["The rest of the states lies in shells that aren't named, such as most elements' outer s, or in no orbital, as between the atoms. At the conduction-band bottom it is so large that the named shells are a poor description. Most metals' empty p shells aren't projected on, so their neighbours' counts and shares take in part of that weight."]}, "run_times": {"this_property": ["Our DFT code, r²SCAN single point with density of states, 2 runs (20 atoms, 4×4×4 k-mesh, 8×8×8 k-mesh for the density of states): 25 to 44 s each on 16 vCPUs (Intel Xeon).", "Of these, the runs added for the analysis of the shells (methods run: r²SCAN) used 12 vCPU-minutes.", "Of these, the runs added for the analysis of the band edges (methods run: r²SCAN) used 6.7 vCPU-minutes.", "A calculation may also rest on runs that weren't added for it."]}}